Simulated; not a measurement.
{"formula": "CsLiSO4", "space_group": "Pnma", "property": "relaxed structure and ground state", "method": {"name": "r²SCAN0", "program": "dft", "in_general": "The crystal is relaxed with density functional theory in a plane-wave PAW code, using r²SCAN0, a hybrid of r²SCAN with a quarter of exact exchange, with spin. DFT starts from a learned potential's guess (PET-MAD or PET-OMat) where that lies near the starting structure, and from the starting structure too where the guess goes far. A few collinear magnetic orders are tried wherever a moment survives, and the relaxation keeps the starting symmetry unless such an order lowers it. All this is at 0 K, for perfectly ordered crystals, without zero-point energy, spin–orbit coupling, a Hubbard U or long-range dispersion forces. Here r²SCAN relaxes each crystal first and searches its magnetic orders. r²SCAN0 then relaxes it again on a coarser k-mesh, and its energy is corrected to the usual mesh by the change that r²SCAN shows between the two. In HSE06, where we tested it, that leaves an error of about 2 meV per atom in an insulator, and up to 20 in a metal. Where both functionals give a crystal no moments and a gap of over 0.15 eV, and r²SCAN shows that the coarser mesh displaces its structure, that is corrected in the same way."}, "values": {"volume_Å3_per_atom": 15.89, "density_g_per_cm3": 3.52, "formation_energy_eV_per_atom": -2.095, "band_gap_eV": 8.34, "least_direct_gap_eV": 8.34, "magnetic_order": "none"}, "structure": {"cell": {"a": 8.627, "b": 5.427, "c": 9.506}, "sites": [["Cs", "4c", 0.004, 0.25, 0.2174], ["Li", "4c", 0.3208, 0.25, 0.9168], ["S", "4c", 0.2085, 0.25, 0.5797], ["O", "4c", 0.0394, 0.25, 0.5785], ["O", "4c", 0.2647, 0.25, 0.7249], ["O", "8d", 0.2327, 0.5301, 0.0072]], "relaxed_in": "r²SCAN0", "starting_structure": "a measured one from the Crystallography Open Database", "before_relaxation": {"space_group": "Pnma", "cell": {"a": 8.82, "b": 5.456, "c": 9.456}, "sites": [["Cs", "4c", 0.0015, 0.25, 0.2157], ["Li", "4c", 0.331, 0.25, 0.916], ["S", "4c", 0.204, 0.25, 0.5831], ["O", "4c", 0.0412, 0.25, 0.594], ["O", "4c", 0.2632, 0.25, 0.726], ["O", "8d", 0.2391, 0.5325, 0.0101]]}}, "measured": ["Measured at an unlisted temperature: a = 8.820 Å, b = 5.456 Å and c = 9.456 Å (Doklady Akademii Nauk SSSR 247, 1384, 1979; COD 1530212). The relaxed volume is 2.2% smaller. In the measured cell, the relaxed fractional coordinates put every atom within 0.15 Å of its measured place."], "notes_on_the_results": {"notes": ["Relaxed CsLiSO₄: space group Pnma, 28 atoms in the primitive cell, 15.89 Å³ per atom, 3.52 g/cm³", "Neighbours: Cs has 11 O at 3.19 to 3.61 Å [4 more O at 3.76 to 3.83 Å]. Li has 4 O (2 at 1.89 and 2 at 1.90 Å) [LiO₄ tetrahedron, angles 106 to 113°]. S has 4 O (2 at 1.46 and 2 at 1.47 Å). O1 has 1 S at 1.46 Å, 1 Li at 1.89 Å and 3 Cs (2 at 3.36 and 1 at 3.45 Å). O2 has 1 S at 1.46 Å, 1 Li at 1.89 Å and 4 Cs (2 at 3.37 and 2 at 3.61 Å). O3 has 1 S at 1.47 Å, 1 Li at 1.90 Å and 2 Cs at 3.19 Å. The shortest Cs–Li distance is 3.64 Å and Cs–S 3.80 Å.", "DFT ends in this structure both from the starting structure and from a learned potential's guess.", "Formation energy: −2.095 eV per atom, from bcc Cs (space group Im-3m), bcc Li (space group Im-3m), orthorhombic S₈ (space group Fddd) and O₂ molecules.", "Magnetism: no moments.", "r²SCAN had relaxed the crystal to 16.14 Å³ per atom.", "Band gap (r²SCAN0): 8.34 eV, direct, at Γ. On this structure r²SCAN's gap is 6.18 eV, and direct."]}, "run_times": {"this_calculation": ["The learned potential PET-MAD, first guess at the structure, which DFT may not use (28 atoms): 19 s on 4 vCPUs (Intel Xeon).", "r²SCAN single point, 4 runs (28 atoms): from 10 s (90 k-points) to 53 s (24 k-points, spin-polarised) on 4 vCPUs, summing to 1.8 min.", "r²SCAN single point (28 atoms, 90 k-points): 11 s on 16 vCPUs (Intel Xeon).", "r²SCAN relaxation, 2 runs (28 atoms): 52 s (16 k-points, 8 steps) and 57 s (24 k-points, 7 steps) on 4 vCPUs (AMD EPYC 9R45).", "r²SCAN0 relaxation (28 atoms, 12 k-points, 5 steps): 5.2 min on 16 vCPUs (AMD EPYC).", "r²SCAN single point with band energies (28 atoms, 24 k-points, bands at 35 k-points): 7 s on 16 vCPUs (AMD EPYC).", "r²SCAN single point with band energies (28 atoms, 24 k-points, bands at 4 k-points): 15 s on 4 vCPUs (Intel Xeon).", "r²SCAN0 single point (28 atoms, 18 k-points): 70 s on 16 vCPUs (Intel Xeon).", "Together these used 2.1 vCPU-hours."]}}